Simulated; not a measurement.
{"formula": "Y4Ru3Ga", "space_group": "P4/mmm", "property": "electric field gradients and quadrupole couplings", "method": {"name": "r²SCAN", "program": "dft", "known_error": "In our tests on 74 crystals, 83 quadrupole couplings of various elements lay typically 10% from the measured ones, and within 25% four times in five, though small ones can be far off."}, "notes": ["The gradients are for atoms at rest. Vzz is the tensor's principal value of largest size. A coupling is the size of eQVzz/h, for the isotope's tabulated quadrupole moment Q (Stone, IAEA, INDC(NDS)-0833, 2021). A site's number counts its element's sites in the structure's order."], "caution": "Some of these results are doubtful; see the notes after them.", "structure": {"cell": {"a": 4.844, "c": 6.93}, "sites": [["Y", "4i", 0, 0.5, 0.241], ["Ru", "1a", 0, 0, 0], ["Ru", "1b", 0, 0, 0.5], ["Ru", "1c", 0.5, 0.5, 0], ["Ga", "1d", 0.5, 0.5, 0.5]], "relaxed_in": "r²SCAN", "starting_structure": "a calculated one from the Alexandria database"}, "values": {"sites": {"Y": {"Vzz_1e21_V_per_m2": -2.15, "asymmetry": 0.29}, "Ru1": {"Vzz_1e21_V_per_m2": -1.97, "asymmetry": 0.0, "isotope": "101Ru", "quadrupole_coupling_size_MHz": 21.9, "highest_NQR_line_MHz": 6.56}, "Ru2": {"Vzz_1e21_V_per_m2": -4.59, "asymmetry": 0.0, "isotope": "101Ru", "quadrupole_coupling_size_MHz": 51.1, "highest_NQR_line_MHz": 15.3}, "Ru3": {"Vzz_1e21_V_per_m2": 3.7, "asymmetry": 0.0, "isotope": "101Ru", "quadrupole_coupling_size_MHz": 41.2, "highest_NQR_line_MHz": 12.4}, "Ga": {"Vzz_1e21_V_per_m2": -1.14, "asymmetry": 0.0, "Vzz_axis": "along c", "isotope": "69Ga", "quadrupole_coupling_size_MHz": 4.71, "highest_NQR_line_MHz": 2.35}}}, "ground_state": {"method": "r²SCAN", "program": "dft", "energy_above_hull_meV_per_atom": 46, "magnetic_order": "none"}, "notes_on_the_results": {"notes": ["By Löwdin's projections, Ga's p orbital along the axis of Vzz holds 0.83 electrons, and the two across it 0.80 each on average. These counts move charge from anions to cations, so they compare only between sites with like neighbours, and to about 0.03 electron. In our tests an imbalance of under 0.2 electron followed the gradient poorly.", "At Y, Ru1, Ru2 and Ru3, a coarser mesh of k-points may change the gradient by up to a quarter, or by 0.04 × 10²¹ V/m² where it is small."]}, "run_times": {"this_property": ["r²SCAN single point with electric field gradients (8 atoms, 2,304 k-points): 13 s on 16 vCPUs (AMD EPYC).", "r²SCAN single point with electric field gradients (8 atoms, 1,210 k-points): 21 s on 4 vCPUs (Intel Xeon).", "r²SCAN single point (8 atoms, 500 k-points): 21 s on 4 vCPUs (Intel Xeon).", "Together these used 6.3 vCPU-minutes."]}}